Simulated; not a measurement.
{"step": "Mo((CH3)3CN)2(N(CH3)2)2* → Mo((CH3)3CN)(N(CH3)2)2* + (CH3)3CN*", "covered_by": "CO*, 9 in the cell, or 5.4 a nm²", "face": "Mo(321)", "about": "Part of a network of reactions for the thermal atomic layer deposition of Mo on itself. The slab was cut from the crystal at rev-vdW-DF2's lattice (a = 3.149 Å), and is 8.2 Å thick, with its lowest 45% of atoms held. It has narrow (110) terraces, between close-packed steps. In rev-vdW-DF2's tests of this slab with Cl, CO and an adatom, a finer k-mesh than the energies' moved an energy of adsorption by up to 0.02 eV (0.9%), a wider cell (where the site was the same) by 0.010 eV (0.5%), and more held layers by 0.007 eV (0.4%), where the percentages are of those energies' mean size.", "method": "Plane-wave PAW DFT in our DFT code. rev-vdW-DF2 made the structures and vibrations, from starts that learned potentials proposed, and r²SCAN+rVV10, optB88-vdW and RPBE are single points on those structures. optB88-vdW is close kin to rev-vdW-DF2, so their agreement shows little. RPBE has no dispersion, so it binds large fragments too weakly, to the slab and to each other. A star marks what is adsorbed. Energies are electronic, with no zero-point energy unless they say so. PET-MAD ran with D3 dispersion. The slab is Mo99, with its lowest 45 atoms held, in a cell of 1.67 nm² by 27.5 Å, with a dipole correction. Its k-mesh is 2×2 shifted for structures and 2×2 shifted for energies, which are extrapolated from a Gaussian smearing of 0.2 eV. Each energy had a search for lower electronic states. rev-vdW-DF2's also tested for a magnet, and the other methods have spin only where it found one. In a bond or a structure the slab's atoms are marked (s) and the layer's (l), and z is from the slab's highest atom under the layer alone. Atoms count as bonded within 1.22 times the sum of their covalent radii plus 0.1 Å, and hollows of different stacking aren't told apart. Wavenumbers are with the slab held still, so by the reduced mass the stretch of a bond to one of its atoms is too low, by up to about half where that atom is much the lighter. The layer is held still too, so the stretch of a heavy atom's bond to one of its light atoms can be several times too low. The layer's copies are spectators, and whatever the equation names is added to them. Every structure has that same count, which stay whole on the slab but are arranged anew, and its energy is taken against the layer alone, as its own search arranged it, which needn't be the lowest way. What is added can squeeze the spectators into the rest of a small cell, which can cost more than on a wide face at this coverage. Only a metal atom that is added, bare or in a complex, may bond to spectators, and not if one of its ligands is their like. Any other bond to one counts as another species, and so as another step. Whether such a layer would form, or last at a process's temperature, isn't tested here. Each reactant and product is at its lowest found, in a cell of its own with the whole layer. But Mo((CH3)3CN)2(N(CH3)2)2* was sought by landing the free molecule, so a lower form may lie behind a barrier. A path may pass through such a form, and the values still count from the given one.", "the_layer_alone_in_rev-vdW-DF2": {"copies_by_their_bonds": {"C to 4 Mo; O to 1 Mo": 4, "C to 3 Mo; O to 2 Mo": 4, "C to 4 Mo; O to 2 Mo": 1}}, "search": "The learned potential PET-MAD began 18 scans and 40 guesses with the bonds half made, tried tops in 112 further arrangements of the spectators, and refined the lowest. Another search began from a low pose of Mo((CH3)3CN)2(N(CH3)2)2* that DFT had relaxed, and DFT also tried pulling that apart. DFT tried only the lowest few paths, and a lower one may exist. Moves between sites, of the spectators too, are taken to be faster than the step.", "known_errors": ["Against 15 barriers of small molecules on Ru, Rh, Ir and NiAl, derived from measurements (three are those of functionals that match molecular beams, one of them RPBE), the mean absolute error was 0.41 eV (46% of the mean size) in rev-vdW-DF2, 0.50 (55%) in r²SCAN+rVV10, 0.35 (39%) in optB88-vdW and 0.16 (18%) in RPBE. On average rev-vdW-DF2 put the 7 from the gas 0.56 eV (77%) too low, the 5 splittings on the surface 0.29 eV (31%) too low and the 3 recombinations 0.28 eV (22%) too high. In rev-vdW-DF2, 29 differences between them of over 0.2 eV (0.87 on average) were 58% off, and 86% had the right sign. So rev-vdW-DF2 missed our pass mark (0.2 eV and 25%, with differences under 50% off and 85% right in sign). RPBE met it. Trends between faces are barely tested. No measured case had a halogen, a precursor or a large ligand, or was on Mo or a silicide.", "In all 26 whole reactions that were checked against tabulated enthalpies (of metal halides, carbonyls and RuO₄), all four methods put the way from the gaseous precursor to the film too far uphill, by a mean 1.6 to 1.9 eV a molecule (47% to 57% of the mean size). Their spread doesn't show this error, and how it's shared among the steps is unknown.", "That check is of clean faces. Among spectators only two values were checked, water's binding among O on Ru and CO's barrier to burning among O on Rh (with 0.44 of a layer, against the measured 0.5), and the mean absolute error was 0.18 eV (20% of the mean size) in rev-vdW-DF2, 0.33 (37%) in r²SCAN+rVV10, 0.18 (21%) in optB88-vdW and 0.27 (30%) in RPBE. These are too few for a pass.", "A lower arrangement may exist. A fragment that is no step's reactant has seldom had such a start.", "Of 161 random states and tops on covered faces, a search twice as long from another seed found one lower by over 0.1 eV for 29 (18%), by 1.12 eV at most, and only a higher one for 25. It found one for 1 of the 2 that had none.", "In 14 random cases with no spin in the narrower cells, VASP's r²SCAN+rVV10 gave the saddles' heights over their two ends within 0.008 eV of this program's on average (1.0% of their mean size), and 0.04 eV at worst."], "outcome": "The top is a saddle that was converged on DFT's forces, with a negative curvature along its mode. DFT relaxations from its two sides gave the structures before and after it. Those could stop at 0.05 eV/Å, so either may be a shelf and no true minimum.", "top_above_the_reactants_eV": {"covered": {"rev-vdW-DF2": 0.53, "r²SCAN+rVV10": 0.63, "optB88-vdW": 0.5, "RPBE": 0.63, "range": "0.13 eV, 23% of their mean size (0.13 eV without RPBE)"}}, "top_above_the_free_molecule_eV": {"covered": {"rev-vdW-DF2": -2.76, "r²SCAN+rVV10": -3.13, "optB88-vdW": -3.02, "RPBE": 2.11, "range": "5.24 eV, 190% of their mean size (0.37 eV without RPBE)", "signs": "differ, but only by RPBE's"}}, "entrance": "PET-MAD pressed the molecule through the layer onto the slab and lifted it off in several ways, and DFT relaxed only the highest point of the lowest one or two, with the height of its centre held and springs that keep its bonds from stretching far, which can raise it. A point whose layer then moved by over 0.8 Å is passed over, so the easiest way in may be lower. It lay 3.2 Å from the slab, and at -0.66 eV against the free molecule in rev-vdW-DF2. So no clear barrier over the gas was seen, but the potential may hide one further in.", "rates": {"about": "By transition-state theory, at kT/h over the highest in free energy of the top and the two sides, with no tunnelling, diffusion or count of equivalent paths. Where two fragments meet, a constant is per site, and is to be multiplied by both coverages. The adsorbate's atoms vibrate harmonically on a rigid slab, with imaginary modes and those under 50 cm⁻¹ raised to that, which understates the entropy of what is loosely bound. They leave out the layer's own vibrations and the entropy of its arrangements. The products apart have no energy here, so no rise to them is counted.", "°C": [200, 300, 400], "forward": {"rev-vdW-DF2_zero_point_change_to_the_top_eV": -0.01, "rev-vdW-DF2_prefactor_over_the_top_at_300_°C_per_s": "2.1e+11", "log10_rate_constant_per_s": {"rev-vdW-DF2": [5.9, 6.8, 7.4], "r²SCAN+rVV10": [4.8, 5.9, 6.7], "optB88-vdW": [6.2, 7.1, 7.7], "RPBE": [4.8, 5.9, 6.7], "range": [1.4, 1.2, 1.0], "range_without_RPBE": [1.4, 1.2, 1.0]}}, "from_the_gas": {"about": "Of an ideal gas that is trapped at every collision, and then either leaves or takes this step, on 15 sites a nm². It assumes a free way to where the path begins, which may be a ready hole in the layer, so the real chance may be orders of magnitude lower.", "collisions_per_site_and_s_at_10_Pa": [4500.0, 4100.0, 3700.0], "log10_chance_per_collision_if_the_way_in_is_free": {"rev-vdW-DF2": [0.0, 0.0, 0.0], "r²SCAN+rVV10": [0.0, 0.0, 0.0], "optB88-vdW": [0.0, 0.0, 0.0], "RPBE": [-36.3, -32.3, -29.4], "range": [36.3, 32.3, 29.4], "range_without_RPBE": [0.0, 0.0, 0.0]}}}, "in_rev-vdW-DF2": {"apart": {"Mo((CH3)3CN)2(N(CH3)2)2*": "Mo to 3 Mo; N to 2 Mo (×2); N to 1 Mo"}, "along_the_path": {"before": {"eV_against_the_top_on_the_structures_mesh": -0.03, "parting_Mo1–N29_Å": 2.32, "bonded": "Mo to 6 Mo; N to 2 Mo (×2); N to 1 Mo (×2); C to 1 Mo; H to 1 Mo"}, "top": {"eV_against_the_top_on_the_structures_mesh": 0.0, "parting_Mo1–N29_Å": 2.65, "bonded": "Mo to 6 Mo; N to 2 Mo (×2); N to 1 Mo (×2); C to 1 Mo; H to 1 Mo"}, "after": {"eV_against_the_top_on_the_structures_mesh": -0.52, "parting_Mo1–N29_Å": 3.77, "bonded": "Mo to 6 Mo; N to 2 Mo (×2); N to 1 Mo (×2)"}}, "at_the_top": {"bonds_to_the_slab_Å": {"Mo1–Mo(s)": [2.66, 2.74, 2.84, 3.12, 3.12, 3.4], "N15–Mo(s)": [2.02, 2.12], "N29–Mo(s)": [2.03, 2.06], "N34–Mo(s)": [2.21], "C35–Mo(s)": [2.54], "H37–Mo(s)": [2.02], "N43–Mo(s)": [2.2]}, "own_bonds_Å": {"C2–C6": 1.53, "C6–C7": 1.54, "C6–C11": 1.54, "Mo1–N15": 2.28, "C6–N15": 1.53, "C16–C20": 1.54, "C20–C21": 1.54, "C20–C25": 1.54, "Mo1–N29": 2.65, "C20–N29": 1.51, "Mo1–N34": 2.17, "C30–N34": 1.48, "N34–C35": 1.46, "C35–H37": 1.15, "Mo1–N43": 2.24, "C39–N43": 1.48, "N43–C44": 1.47}, "bader_charge_e": -1.65, "bader_charges_e": {"Mo1": 0.96, "C2": 0.03, "C6": 0.3, "C7": -0.03, "C11": 0.0, "N15": -1.18, "C16": 0.02, "C20": 0.33, "C21": -0.0, "C25": 0.02, "N29": -1.15, "C30": 0.3, "N34": -1.09, "C35": 0.21, "C39": 0.3, "N43": -1.09, "C44": 0.32}, "work_function_eV": {"the_layer_alone": 5.38, "with_it": 4.22}, "wavenumbers_cm-1": "47i 82 86 94 111 119 134 142 151 158 168 178 180 186 200 207 214 223 226 236 243 250 255 269 285 294 296 311 315 322 332 346 356 375 390 412 413 435 439 455 475 483 499 516 528 545 564 585 606 740 763 817 870 882 891 899 902 906 915 925 933 980 991 992 993 996 1000 1014 1056 1065 1099 1104 1117 1123 1127 1172 1173 1175 1177 1187 1191 1296 1337 1340 1342 1347 1359 1363 1367 1372 1378 1383 1384 1400 1404 1409 1412 1420 1421 1422 1430 1436 1439 1440 1442 1446 1455 1462 1465 1470 1558 2434 2647 2799 2878 2893 2896 2899 2931 2937 2943 2949 2950 2956 2965 2985 2987 2988 2999 3005 3006 3007 3010 3035 3051 3056 3071 3074 3088 3090 3123", "to_the_nearest_spectators_Å": ["H23–O(l) 2.37", "H24–O(l) 2.39", "H8–C(l) 2.48"]}}, "notes": ["In RPBE the reactant lies above the free molecule at this structure, so barriers and rates from that state mean little there."], "doubts": ["Some of these results are doubtful; see the notes after them."], "notes_on_the_results": {"doubts": ["In rev-vdW-DF2 3 of 7 starts of Mo((CH3)3CN)2(N(CH3)2)2* on the clean face didn't stay as they were. The lowest of those became Mo((CH3)3CN)2(N(CH3)2)* + N(CH3)2*, 1.67 eV below the given state, which may be short-lived."]}, "run_times": ["a search for a fragment's layers with the learned potential PET-MAD (161 atoms): 7,889 s on 16 vCPUs (Intel Xeon).", "anneals by molecular dynamics, and relaxations with a learned potential, and not DFT (117 atoms): 109 s on one shared H100.", "relaxations with a learned potential, and not DFT (117 atoms): 2 s on one shared H100.", "rev-vdW-DF2 relaxation of a slab in our DFT code, 4 runs (117 atoms): 179 to 1,000 s each on 16 vCPUs (AMD EPYC, Intel Xeon).", "rev-vdW-DF2 single point on a slab in our DFT code, with a search for lower electronic states, 4 runs (117 to 164 atoms): 89 to 2,268 s each on 16 vCPUs (AMD EPYC, AMD EPYC 9755, Intel Xeon).", "a search for a fragment's poses with the learned potential PET-MAD (146 atoms): 4,624 s on 16 vCPUs (Intel Xeon).", "a search for a step's saddles with the learned potential PET-MAD, 3 runs (146 to 164 atoms): 1,577 to 4,085 s each on 16 vCPUs (AMD EPYC, Intel Xeon).", "a search for a fragment's poses among spectators with the learned potential PET-MAD (164 atoms): 2,871 s on 16 vCPUs (AMD EPYC).", "rev-vdW-DF2 search for a saddle and its ends in our DFT code, with the learned potential PET-MAD choosing the steps, 3 runs (164 atoms): 3,693 to 15,251 s each on 16 vCPUs (AMD EPYC 9755, Intel Xeon).", "r²SCAN+rVV10 single point on a slab in our DFT code, with a search for lower electronic states, 2 runs (117 to 164 atoms): 290 to 851 s each on 16 vCPUs (AMD EPYC, AMD EPYC 9755).", "optB88-vdW single point on a slab in our DFT code, with a search for lower electronic states, 2 runs (117 to 164 atoms): 94 to 194 s each on 16 vCPUs (AMD EPYC, AMD EPYC 9755).", "RPBE single point on a slab in our DFT code, with a search for lower electronic states, 2 runs (117 to 164 atoms): 81 to 172 s each on 16 vCPUs (AMD EPYC 9755, Intel Xeon).", "rev-vdW-DF2 force constants of an adsorbate by finite differences in our DFT code, 8 runs (164 atoms): 2,008 to 3,883 s each on 16 vCPUs (AMD EPYC 9755, Intel Xeon 6975P-C, Intel Xeon Platinum 8488C)."]}